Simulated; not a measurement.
{"formula": "Cr4TiTe8", "space_group": "P-3m1", "property": "magnetic ground state among collinear orders", "method": {"name": "r²SCAN+rVV10", "program": "dft", "known_error": "On metals of V to Ni other than oxides and halides in our tests, it told rightly whether a magnet has a net moment or is an antiferromagnet in 82 of 96, made strong magnets' net moments 14% too large on average, and gave moments to 13 of 22 that have no magnetic order. Its competing phases and elements may have used any of our builds. Put on one zero, their energies agreed within 0.13 meV per atom in nine of ten, but about one magnetic run in fifty ended in another state."}, "notes": ["The moments are spins alone, and a site's is that within a sphere whose radius is about 0.4 of its atom's shortest bond.", "A label such as Cr1 counts that element's sites, in the structure's order.", "The values with spin–orbit coupling rest on a further run, with no atom moved and the spins started along c. All the others leave it out.", "The polarisation is averaged over about 0.1 eV.", "Moments that are too large can reverse the polarisation's sign, as they do in iron.", "In our tests, without rVV10, r²SCAN made most magnetic metals' net moments too large, a few by over half. A weak moment can be several times too large, and even a large one may not be real."], "caution": "Some of these results are doubtful; see the notes after them.", "values": {"magnetic_order": "ferromagnetic", "kind_of_order_is_decided_in_this_method": true, "net_moment_μB_per_formula_unit": 11.53, "magnetisation_T": 0.41, "site_moments_μB": {"Cr1": 3.01, "Cr2": 3.13, "Ti": -0.23, "Te1": -0.15, "Te2": -0.12}, "spin_polarisation_at_fermi_level_percent": 33, "with_spin_orbit": {"sizes_of_spin_moments_μB": {"Cr": {"from": 3.02, "to": 3.15}, "Ti": 0.18}, "net_spin_moment_μB_per_formula_unit": 11.71}, "without_it_on_the_same_k_points": {"sizes_of_spin_moments_μB": {"Cr": {"from": 3.02, "to": 3.14}, "Ti": 0.19}, "net_spin_moment_μB_per_formula_unit": 11.67}, "list_of_orders": [{"order": "parallel spins", "energy_meV_per_magnetic_atom": 0}, {"order": "spins opposed in none of the Cr1–Cr2 pairs at 3.99 Å, none of the Cr2–Cr2 pairs at 3.99 Å and half of the Cr1–Cr1 pairs at 5.99 Å", "energy_meV_per_magnetic_atom": 10.0}, {"order": "spins opposed in none of the Cr1–Cr2 pairs at 3.99 Å, none of the Cr2–Cr2 pairs at 3.99 Å and all of the Cr1–Cr1 pairs at 5.99 Å", "energy_meV_per_magnetic_atom": 21}, {"order": "spins opposed in all of the Cr1–Cr2 pairs at 3.99 Å, none of the Cr2–Cr2 pairs at 3.99 Å and none of the Cr1–Cr1 pairs at 5.99 Å", "energy_meV_per_magnetic_atom": 54}]}, "structure": {"cell": {"a": 7.975, "c": 5.99}, "sites": [["Cr", "1a", 0, 0, 0], ["Cr", "3e", 0.5, 0, 0], ["Ti", "1b", 0, 0, 0.5], ["Te", "2d", "1/3", "2/3", 0.2437], ["Te", "6i", 0.1679, 0.8321, 0.7526]], "relaxed_in": "r²SCAN+rVV10", "starting_structure": "a calculated one, made by putting other elements into a structure from the Materials Project or the Crystallography Open Database and relaxing it with the learned potential PET-OMat"}, "ground_state": {"method": "r²SCAN+rVV10", "program": "dft", "energy_above_hull_meV_per_atom": 15}, "notes_on_the_results": {"notes": ["By their coarse meshes of k-points, the list's energies can be several meV off.", "This is the lowest state found from 11 collinear starts. The list's distances and energies, per Cr, are from rougher runs with fewer k-points, on the structure relaxed from parallel spins. With the full k-points, and relaxed only where that promised a gain, the best other state of short period (spins opposed in none of the Cr1–Cr2 pairs at 3.99 Å, none of Cr2–Cr2 at 3.99 Å and all of Cr1–Cr1 at 5.99 Å) lies 23 meV per Cr higher. An order that turns over less often, as with two layers up and two down, or unevenly, as with one spin in four, lies closer to parallel spins, at +9.4 meV per Cr with the full k-points, but isn't counted as the best other state. The list leaves out further states, from +33 up."]}}